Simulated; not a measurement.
{"formula": "Sr2IrC", "space_group": "Immm", "property": "one free layer's structure and bands, and the energy to peel it off the crystal", "method": {"name": "r²SCAN+rVV10", "program": "dft", "known_error": "In our tests its exfoliation energies lay within the wide scatter of measurements for three crystals and 35% under the one measurement for a fourth, and of gapless layers only graphene has been compared, whose work function it put 0.3 eV too low."}, "notes": ["The layer's values leave out spin–orbit coupling.", "The layer was relaxed with about 14 Å of vacuum between its images, keeping its symmetry, and wasn't tested for distortions or unstable vibrations. Its cell is converged to about 0.3% by its stress, with any steps made between relaxations in fixed cells.", "The space group and the ground state are the bulk crystal's, as are the sizes of the errors in the later notes, though their warnings about the method hold for the layer too."], "caution": "Some of these results are doubtful; see the notes after them.", "values": {"exfoliation_energy_meV_per_Å2": 47.3, "exfoliation_energy_meV_per_atom": 183, "layer_band_gap_eV": 0.0, "layer_states_at_fermi_level_per_eV_per_atom": 0.76, "layer_work_function_eV": 3.02, "layer_magnetic_order": "none", "layer_thickness_between_outermost_nuclei_Å": 3.47, "layer_strain_when_freed_percent": 0.4, "layer_spacing_in_the_crystal_Å": 7.56, "shortest_contact_between_layers_Å": 4.87}, "structure": {"free_layer": {"layer_group_in_its_standard_setting": "pmmm", "cell": {"a": 3.863, "b": 4.036, "gamma": 90.0}, "columns": ["element", "x", "y", "height_Å"], "atoms": [["Sr", 0.0, 0.0, -1.737], ["Sr", 0.0, 0.0, 1.737], ["Ir", 0.5, 0.5, 0.0], ["C", 0.0, 0.5, 0.0]], "relaxed_in": "r²SCAN+rVV10"}, "bulk_crystal": {"cell": {"a": 3.849, "b": 4.021, "c": 15.122}, "sites": [["Sr", "4i", 0, 0, 0.382], ["Ir", "2a", 0, 0, 0], ["C", "2b", 0, 0.5, 0.5]], "relaxed_in": "r²SCAN+rVV10", "starting_structure": "a calculated one from the Open Quantum Materials Database"}}, "ground_state": {"method": "r²SCAN+rVV10", "program": "dft", "energy_above_hull_meV_per_atom": 16, "magnetic_order": "none"}, "notes_on_the_results": {"notes": ["Those differ slightly, which adds to the error of any difference between the runs, and can by itself fail a check.", "The shortest contact between the crystal's layers is Sr–Sr, which may be partly a chemical bond, unlike those in the van der Waals crystals of our tests."]}, "run_times": {"this_property": ["r²SCAN+rVV10 single point, 3 runs (4 atoms, 1,890 k-points): 12 to 23 s each on 16 vCPUs (AMD EPYC), summing to 57 s.", "r²SCAN+rVV10 single point, 4 runs (4 atoms, cell with vacuum): from 19 s (196 k-points) to 2.3 min (210 k-points, spin-polarised) on 4 vCPUs (AMD EPYC), summing to 5.0 min.", "r²SCAN+rVV10 relaxation in a fixed cell, 4 runs (4 atoms, 210 k-points, cell with vacuum): from 18 s (3 steps) to 30 s (4 steps) on 16 vCPUs (AMD EPYC), summing to 91 s.", "r²SCAN+rVV10 single point with band energies (4 atoms, 196 k-points, bands at 180 k-points, cell with vacuum): 15 s on 16 vCPUs (AMD EPYC).", "Together these used 64 vCPU-minutes."]}}